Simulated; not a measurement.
{"formula": "Ca2AlGe2", "space_group": "C2/m", "property": "optical response and colour of a metal", "method": {"name": "r²SCAN", "program": "dft", "known_error": "In our tests on 21 metals, its reflectance near 633 nm missed the measured one by 4 percentage points in the median, but by 19 to 28 in copper, TiN and AuAl₂, and in an earlier test by 38 in VN."}, "notes": ["The spectrum is that of independent particles, without local fields or spin–orbit coupling. The free electrons' damping isn't calculated, but taken as 0.1 eV. The transitions between bands are smeared by 0.1 eV, and their lifetimes, which would smooth peaks and dips, are left out.", "A reflectance is a flat surface's at normal incidence, and the colour is that of its mirror reflection in daylight. They and ε are means over polarisations. The film is free-standing and has that mean ε, and the sunlight is AM1.5G. The sphere is far smaller than the wavelength, and a value for a range is a mean over photon energy."], "caution": "Some of these results are doubtful; see the notes after them.", "values": {"unscreened_plasma_energy_of_free_electrons_eV": null, "polarisation_of_plasmon_and_onset": "none, as they are those of the mean ε", "lowest_plasmon_eV": null, "interband_onset_eV": null, "reflectance_percent": {"450 nm": 49, "550 nm": 47, "633 nm": 47, "650 nm": 47}, "permittivity_at_633_nm": {"ε1": 13, "ε2": 18}, "interband_ε2": {"0.5 eV": 25, "0.75 eV": 25, "1 eV": 18, "1.25 eV": 16, "1.5 eV": 13, "2 eV": 18, "3 eV": 20, "5 eV": 6.6}, "colour_CIELAB": {"L*": 75, "a*": 0, "b*": -2, "C*": 2}, "sunlight_absorbed_by_an_opaque_piece_percent": 53, "daylight_through_a_10_nm_film_percent": 23, "width_of_hyperbolic_range_eV": 0.0, "absorption_of_a_small_sphere_in_water_um2_per_um3": {"400 to 700 nm": 10, "700 to 1350 nm": 4.6}, "mean_interband_ε2_from_800_to_2500_nm": 20}, "structure": {"cell": {"a": 11.461, "b": 4.379, "c": 10.351, "beta": 117.52}, "sites": [["Ca", "4i", 0.0073, 0, 0.1724], ["Ca", "4i", 0.1754, 0, 0.6007], ["Al", "4i", 0.2994, 0, 0.1431], ["Ge", "4i", 0.3362, 0, 0.9173], ["Ge", "4i", 0.4745, 0, 0.6123]], "relaxed_in": "r²SCAN", "starting_structure": "a calculated one from the Alexandria database"}, "ground_state": {"method": "r²SCAN", "program": "dft", "energy_above_hull_meV_per_atom": 50, "magnetic_order": "none"}, "notes_on_the_results": {"notes": ["In this method it is a semimetal, whose few free carriers depend on how the Fermi level is smeared. Their plasma energy comes out about 1.3 eV (1.8 along b, 1.1 at 45° from c and 1.0 at 18° from a), which is too rough to count as a value, and the plasmon gets none either.", "Up to 8 eV, the mean ε₂ of the transitions between bands has a local peak of 20 at 3.0 eV. It is already over 1 at 0.3 eV, the lowest energy that is looked at, so no onset is given.", "At 633 nm, depending on the polarisation, the reflectance runs from 46 to 50%, a contrast of 4 points.", "The absorption of a small sphere of it in water has no strong, clear peak between 0.5 and 5 eV, but rises to 81 μm² per μm³ by 5 eV. The sphere's plasmon needs ε₁ near −3.5 and a small ε₂.", "From 2.96 eV to 3.40 eV, ε₁ is negative for one polarisation and positive for another. But to count as hyperbolic it has to be larger in size than ε₂ in both, and no such range is 0.05 eV wide. Within that stretch it comes nearest at 3.16 eV, where ε is −3.8 + 19i at 59° from c and 3.6 + 18i along b."]}, "run_times": {"this_property": ["r²SCAN single point with independent-particle optics (10 atoms, 280 k-points, 140-point k-mesh for the optics, 137 bands, k·p interpolation between the k-points): 42 s on 16 vCPUs (AMD EPYC)."]}}